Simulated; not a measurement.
{"formula": "NaDyS2", "space_group": "R-3m", "property": "refractive index and optical absorption", "method": {"name": "r²SCAN by independent particles, moved to HSE06's gap, without excitons, local fields, phonons or spin–orbit coupling", "program": "our DFT code"}, "notes": ["The 4f electrons of Dy are held in the core, so every transition from or to them is missing, and the real crystal can absorb light below these onsets.", "The onsets share the error of HSE06's gap. In our tests on six semiconductors with 4f electrons in the core, HSE06's gap was narrower than the measured one, mostly an edge of absorption, by 0.35 eV on average and by up to 0.6.", "Coordinates of k are in the reciprocal axes of the conventional cell.", "The remaining notes are on the crystal's structure and ground state.", "Dy is calculated as trivalent, with its 4f electrons held in the core, so their moment and levels are left out. Its PAW file is pslibrary's, regenerated with an added f projector that was set by agreement with VASP.", "The gap in r²SCAN is usually too narrow, but the 4f levels that are left out, above all Pr's and Tb's, can really lie inside a wide gap, and make the real one narrower still."], "caution": "The crystal's structure or ground state is in some doubt; see the notes after the results.", "structure": {"cell": {"a": 3.969, "c": 19.847}, "sites": [["Na", "3a", 0, 0, 0], ["Dy", "3b", 0, 0, 0.5], ["S", "6c", 0, 0, 0.2427]], "relaxed_in": "r²SCAN", "starting_structure": "a calculated one from the Materials Project"}, "values": {"refractive_index_at_long_wavelengths": 2.21, "electronic_permittivity": 4.87, "refractive_index_at_589_nm": 2.31, "refractive_index_at_589_nm_by_polarisation": {"across c": 2.35, "along c": 2.22}, "birefringence_at_long_wavelengths": 0.113, "birefringence_at_589_nm": 0.138, "abbe_number": 16, "onset_of_direct_absorption_at_1_per_μm_eV": 4.09, "onset_above_band_gap_eV": 0.89, "onset_of_direct_absorption_at_10_per_μm_eV": 4.13, "direct_absorption_at_589_nm_per_μm": 0, "efficiency_of_an_ideal_solar_cell_0.5_μm_thick_by_direct_absorption_percent": 0.0}, "ground_state": {"method": "r²SCAN", "program": "our DFT code", "energy_above_hull_meV_per_atom": 0, "magnetic_order_without_4f_moments": "none"}, "notes_on_the_results": {"notes": ["Every transition is moved up by 0.61 eV, which makes the least direct gap 4.09 eV, as in HSE06. The band gap in HSE06 is 3.20 eV, and without phonons nothing is absorbed between the two.", "The transition across r²SCAN's least direct gap, at the zone-boundary point k = (0, 0.5, 1), is allowed: its Kane energy 2|p|²/m is 2.48 eV, as a mean over polarisations (3.7 across c and 0.00 along c). Another strong transition lies only 0.04 eV higher, and isn't counted.", "The polarisations' onsets lie close together: their spread, from where one reaches 1 per μm to where all do, is 0.01 eV.", "Up to 11 eV, the mean ε₂, smoothed, has peaks of 8.8 at 4.7 eV and 9.6 at 7.4 eV.", "Sunlight (AM1.5G) offers 1.1 mA/cm² above the band gap of 3.20 eV, of which a film 500 nm thick on a mirror, with no reflection at its front, absorbs 0.0 by direct transitions. With only the radiative loss of a perfect absorber with that gap, a film's efficiency would be 0.0%. With so indirect a gap a real film also absorbs with a phonon's help, as silicon does, and could be far more efficient.", "The remaining notes are on the crystal's structure and ground state.", "Learned potentials relaxed some other structures of this formula and put them higher, and DFT didn't calculate them, so one may still be lower."], "on_the_method": {"known_error": "We have no test with 4f electrons held in the core, and in our tests on 54 other crystals with direct gaps over 1.2 eV, it missed the refractive index measured below the gap by 3% on average."}}, "run_times": {"this_property": ["Our DFT code, HSE06 single point with band energies (4 atoms, 108 k-points, bands at 2 k-points): 18 s on 16 vCPUs (AMD EPYC).", "Our DFT code, r²SCAN single point with independent-particle optics, 2 runs (4 atoms, 196 k-points): 4 s (1 k-point for the optics, 14 empty bands) and 24 s (23 empty bands) on 4 vCPUs (AMD EPYC).", "Together these used 6.7 vCPU-minutes."]}}